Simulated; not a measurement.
{"formula": "BeH2", "space_group": "Ibam", "property": "the elastic constants, and the bulk, shear and Young's moduli, in a hybrid", "method": {"name": "small strains in a hybrid, starting from the crystal as relaxed in PBE0", "program": "dft", "run_in": "PBE0", "as_run": ["The DFT code strained the relaxed crystal in PBE0. Its stresses are corrected for a coarse k-mesh by runs of r²SCAN."], "by_quantity": ["bulk modulus: PBE0, Hill's mean"], "in_general": "The crystal is strained slightly along each independent direction, in the hybrid that relaxed it and its own magnetic order. Each cell's atoms are relaxed on a coarse k-mesh, and r²SCAN's change of stress on a fine one corrects for that, except in a magnetic or correlated insulator, or where a strain nearly closes r²SCAN's gap. The moduli are Hill's means at 0 K. The DFT code relaxes the crystal and each strained cell's atoms, and gives the stresses. Our own scripts combine them and fit the constants."}, "notes": ["The DFT code strained the relaxed crystal in PBE0. Its stresses are corrected for a coarse k-mesh by runs of r²SCAN."], "values": {"bulk_modulus_in_GPa": 25, "shear_modulus_in_GPa": 26, "Young's_modulus_in_GPa": 58}, "structure": {"cell": {"a": 4.112, "b": 8.93, "c": 7.619}, "sites": [["Be", "4a", 0, 0, 0.25], ["Be", "8j", 0.1202, 0.1681, 0], ["H", "8j", 0.2247, 0.8112, 0], ["H", "16k", 0.2252, 0.0884, 0.1519]], "relaxed_in": "PBE0", "starting_structure": "a measured one from the Crystallography Open Database"}, "notes_on_the_results": {"notes": ["Elastic constants in GPa (atoms relaxed under strains of about 1%, x along a and y in the plane of a and b): C₁₁ = 46.3, C₁₂ = 0.3, C₁₃ = 1.9, C₂₂ = 71.4, C₂₃ = 11.6, C₃₃ = 93.5, C₄₄ = 32.8, C₅₅ = 14.3, C₆₆ = 24.2.", "A polycrystal, by Hill's mean: bulk modulus 25.1 GPa, shear modulus 25.8 GPa, Young's modulus 57.6 GPa, Poisson's ratio 0.12.", "Held at the hybrid's lattice and not its own, and with its atoms relaxed, r²SCAN gives a bulk modulus of 27.2 GPa and a shear modulus of 26.2 GPa."]}, "run_times": {"this_calculation": ["r²SCAN relaxation in a fixed cell for the elastic constants, 7 runs (18 atoms, 144 k-points): from 6 s (4 steps) to 9 s (5 steps) on 16 vCPUs, summing to 51 s.", "PBE0 relaxation in a fixed cell for the elastic constants, 6 runs (18 atoms, 24 k-points, 4 steps): 21 to 64 s each on 16 vCPUs, summing to 3.5 min.", "r²SCAN single point for the elastic constants, 12 runs (18 atoms): from 2 s (24 k-points) to 5 s (144 k-points) on 4 vCPUs, summing to 44 s.", "Together these used 73 vCPU-minutes."]}}